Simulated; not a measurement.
{"formula": "MgMn2(PO4)2F2", "space_group": "P1", "property": "relaxed structure and formation energy", "method": {"name": "r²SCAN+U (U = 1.7 eV on Mn)", "program": "dft", "known_error": "On oxides and halides with a U in our tests, it missed measured formation enthalpies by 0.03 eV per atom and volumes by 1% on average. Its competing phases and elements may have used any of our builds. Put on one zero, their energies agreed within 0.13 meV per atom in nine of ten, but about one magnetic run in fifty ended in another state."}, "notes": ["A learned potential took the relaxation's first steps, and DFT finished it. No distortion of lower symmetry was looked for, except any that an order of spins or orbitals brings, so the crystal may be unstable against one.", "The hull is built from a list of measured and predicted phases of these elements, in the same method. Most of those were relaxed by a learned potential and then loosely by DFT, which in a few left the potential's cell as it was.", "The energies of the metals with a U, and of O₂, F₂ and Cl₂, each have a shift that is fitted to measured formation enthalpies.", "In our tests on fluorides of Cr and Co, the method favoured the metal's higher valence by about 0.2 eV per metal atom, which bears on the energy above the hull.", "A label such as Mn1 counts that element's sites, in the structure's order.", "In our tests on oxides, the gap in r²SCAN with a U missed measured ones by 0.5 eV on average, and was about as often too wide as too narrow.", "r²SCAN+U can choose the wrong magnetic order, or give one to a crystal that really has none."], "caution": "Some of these results are doubtful; see the notes after them.", "structure": {"cell": {"a": 5.187, "b": 5.238, "c": 7.266, "alpha": 102, "beta": 109.03, "gamma": 103.29}, "sites": [["Mg", "1a", 0, 0, 0], ["Mn", "1a", -0.0373, 0.629, 0.3143], ["Mn", "1a", 0.4442, 0.1099, 0.7936], ["P", "1a", 0.3632, 0.6682, 0.0464], ["P", "1a", 0.5581, 0.5615, 0.5732], ["O", "1a", 0.2233, 0.7848, 0.1916], ["O", "1a", 0.2304, 0.4784, 0.4582], ["O", "1a", 0.2622, 0.8113, 0.8806], ["O", "1a", 0.2528, 0.3545, 0.9698], ["O", "1a", 0.6285, 0.3956, 0.7243], ["O", "1a", 0.6895, 0.8637, 0.7104], ["O", "1a", 0.6863, 0.4922, 0.4149], ["O", "1a", 0.6963, 0.7721, 0.138], ["F", "1a", 0.1296, -0.0078, 0.5508], ["F", "1a", 0.7771, 0.2421, 0.0549]], "relaxed_in": "r²SCAN+U (U = 1.7 eV on Mn)", "before_relaxation": {"source": "a calculated one from the Materials Project", "space_group": "P1", "cell": {"a": 5.232, "b": 5.473, "c": 7.318, "alpha": 106.12, "beta": 107.58, "gamma": 97.49}, "sites": [["Mg", "1a", 0, 0, 0], ["Mn", "1a", 0.0201, 0.6828, 0.307], ["Mn", "1a", 0.4947, 0.1745, 0.7789], ["P", "1a", 0.4401, 0.7719, 0.043], ["P", "1a", 0.5936, 0.5643, 0.5443], ["O", "1a", 0.2716, 0.8342, 0.189], ["O", "1a", 0.2763, 0.5065, 0.4328], ["O", "1a", 0.3477, 0.9694, 0.9275], ["O", "1a", 0.3505, 0.4885, 0.9112], ["O", "1a", 0.6539, 0.3408, 0.6317], ["O", "1a", 0.7047, 0.8325, 0.7184], ["O", "1a", 0.729, 0.5424, 0.382], ["O", "1a", 0.7612, 0.862, 0.1502], ["F", "1a", 0.1577, 0.0199, 0.556], ["F", "1a", 0.8617, 0.3125, 0.018]]}}, "values": {"formation_energy_eV_per_atom": -2.575, "energy_above_hull_meV_per_atom": 67, "band_gap_eV": 1.42, "gap_is_direct": false, "least_direct_gap_eV": 1.44, "density_g_per_cm3": 3.48, "volume_Å3_per_atom": 11.52, "magnetic_order": "ferromagnetic", "kind_of_order_is_decided_in_this_method": false, "net_moment_μB_per_formula_unit": 8.0, "dimensions_of_bonding": 3, "is_polar": true, "nearest_neighbours_Å": {"P–O": 1.52, "Mn–F": 1.83, "Mn–O": 1.84, "Mg–F": 1.97}, "neighbours": {"Mg": "1 F at 1.97 Å and 5 O at 2.04 to 2.36 Å", "Mn1": "4 O (2 at 1.88, 1 at 1.96 and 1 at 1.97 Å) and 2 F at 2.06 and 2.22 Å [MnO₄F₂ octahedron, uneven bonds, angles 84 to 94°]", "Mn2": "2 F at 1.83 and 1.96 Å and 4 O at 1.84 to 2.24 Å [MnF₂O₄ octahedron, uneven bonds, angles 82 to 100°]", "P1 and P2": "4 O at 1.52 to 1.56 Å", "O1, O3 and O6": "1 P at 1.54 to 1.56 Å, 1 Mn at 1.96 to 2.14 Å and 1 Mg at 2.04 to 2.18 Å", "O2, O5 and O7": "1 P at 1.53 to 1.54 Å and 1 Mn at 1.84 to 1.88 Å (P–O–Mn 138 to 145°)", "O4": "1 P at 1.52 Å, 1 Mg at 2.11 Å and 1 Mn at 2.24 Å", "O8": "1 P at 1.55 Å, 1 Mn at 1.96 Å (P–O–Mn 129°) and 1 Mg at 2.36 Å", "F1": "2 Mn at 1.83 and 2.06 Å (130° apart)", "F2": "2 Mn at 1.96 and 2.22 Å and 1 Mg at 1.97 Å"}, "shortest_distances_of_other_pairs_Å": {"Mg–Mn": 3.03, "Mn–Mn": 3.54}, "lowest_mixture_of_other_formulas": [{"formula": "MnPO4", "space_group": "P2_1/c", "share_of_atoms": 0.8, "formation_energy_eV_per_atom": -2.34, "structure_is_by_analogy": true}, {"formula": "MgF2", "space_group": "P4_2/mnm", "share_of_atoms": 0.2, "formation_energy_eV_per_atom": -3.849, "structure_is_from": "the Materials Project"}], "energy_above_that_mixture_meV_per_atom": 67}, "notes_on_the_results": {"notes": ["The lowest orders that were compared lie within 1 meV per magnetic atom of each other, so in this method the crystal would order only below about 10 K, if at all, unless other pairs of spins couple more strongly.", "The crystal's relaxation moved far from the starting structure.", "Through its 5 O and 1 F, Mg shares edges with 3 Mn and 1 P, and corners with 1 Mn and 3 P. Through its 4 O and 2 F, Mn1 shares an edge with 1 Mg, and corners with 1 Mg, 2 Mn (Mn–F–Mn 130 to 133°) and 4 P. Through its 4 O and 2 F, Mn2 shares edges with 2 Mg, and corners with 2 Mn (Mn–F–Mn 130 to 133°) and 4 P. Through its 4 O, P1 shares an edge with 1 Mg, and corners with 2 Mg and 4 Mn. Through its 4 O, P2 shares corners with 1 Mg and 4 Mn.", "The formation energy is relative to hcp Mg, Mn's fitted energy, black P (measured enthalpies usually start from red P or else from white P, which lies higher), O₂'s fitted energy and F₂'s fitted energy.", "Another structure of this formula, one from the Materials Project in space group P-1, lies 11 meV per atom below the crystal. That structure has a formation energy of −2.586 eV per atom and 11.7 Å³ per atom, and is listed with 15 atoms in its primitive cell. On its own mesh of k-points, that structure's gap is 1.5 eV in r²SCAN+U (a full calculation may find another magnetic order, and a gap that differs by about 1 eV).", "The magnetic order is undecided, since the lowest states are too close to rank with confidence.", "The gap depends on the order: in r²SCAN+U and on the same k-points, another state, with opposed spins and no net moment, has a gap that is 0.31 eV wider.", "Occupations of the d shells' natural orbitals, out of 1 for each spin, with U = 1.7 eV on Mn: Mn1, majority 1.00, 0.99 × 2, 0.98, 0.42 and minority 0.23, 0.12, 0.09, 0.06, 0.05; Mn2, majority 1.00 × 2, 0.99 × 2, 0.40 and minority 0.22, 0.13, 0.08, 0.07, 0.05.", "The electrons with a U may settle in several states, and this is the lowest that a search found in this cell.", "The band gap is indirect, from the zone-boundary point k = (0.5, 0, −0.5) to the zone-boundary point k = (−0.5, 0.5, 0.5). Both edges of the gap belong to the majority spin. The least direct gap within one spin lies at the zone-boundary point k = (0.5, 0, −0.5). Here k is in the reciprocal axes of the conventional cell."]}, "run_times": {"relaxation_and_ground_state": ["The learned potential PET-OMat, first guess at the structure, which DFT may not use (15 atoms): 11 s on 4 vCPUs (Intel Xeon).", "r²SCAN+U single point, 29 runs (spin-polarised): from 8 s (30 atoms, 24 k-points, light settings) to 63 s (30 atoms, 135 k-points) on 16 vCPUs (AMD EPYC), summing to 8.8 min.", "r²SCAN+U single point, 9 runs (15 atoms, spin-polarised, light settings): from 14 s (45 k-points) to 24 s (48 k-points) on 4 vCPUs (AMD EPYC), summing to 2.8 min.", "r²SCAN+U search for the lowest filling of the orbitals, 2 runs (15 atoms, 18 k-points, spin-polarised, light settings): 18 to 30 s each on 4 vCPUs (AMD EPYC).", "r²SCAN+U relaxation, 4 runs (spin-polarised): from 15 s (15 atoms, 60 k-points, 2 steps) to 43 s (30 atoms, 36 k-points, 5 steps) on 16 vCPUs (AMD EPYC), summing to 1.9 min.", "r²SCAN+U single point with band energies, 3 runs (15 atoms, 270 k-points, spin-polarised): from 29 s (bands at 15 k-points) to 58 s (bands at 196 k-points) on 16 vCPUs (AMD EPYC), summing to 2.0 min.", "Together these used 3.6 vCPU-hours."]}}